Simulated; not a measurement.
{"formula": "PdAuF6", "space_group": "P2_1/c", "property": "band gap and magnetic moments under pressure", "method": {"name": "r²SCAN, from cells of slightly less and more volume with the shape and atoms relaxed, at 0 K", "program": "dft", "known_error": "In our tests of r²SCAN on nine mostly stiff crystals without moments, the gap's dE/d ln V was on average 1.0 eV from the measured one and its dE/dP 7 meV per GPa, though a soft crystal's error per GPa can be many times that, and those tests say nothing of a magnet's slopes."}, "notes": ["The slopes leave out spin–orbit coupling, which can change them.", "The remaining notes are on the crystal's structure and ground state.", "With spin–orbit coupling a gap in r²SCAN is usually too narrow, so it needn't be nearer the real one than the gap without.", "r²SCAN can choose the wrong magnetic order, or give one to a crystal that really has none."], "caution": "Some of these results are doubtful; see the notes after them.", "structure": {"cell": {"a": 5.004, "b": 5.405, "c": 10.248, "beta": 125.36}, "sites": [["Pd", "2a", 0, 0, 0], ["Au", "2d", 0.5, 0, 0.5], ["F", "4e", 0.0678, 0.0529, 0.2017], ["F", "4e", 0.2451, 0.692, 0.0773], ["F", "4e", 0.4054, 0.176, 0.078]], "relaxed_in": "r²SCAN", "starting_structure": "a calculated one from the Alexandria database"}, "values": {"gap_slope_with_pressure_meV_per_GPa": null, "gap_slope_with_log_volume_eV": -2.53, "least_direct_gap_slope_with_log_volume_eV": -0.4, "log_moment_slope_with_log_volume": 0.0, "hydrostatic_bulk_modulus_GPa": null}, "ground_state": {"method": "r²SCAN", "program": "dft", "energy_above_hull_meV_per_atom": 60, "band_gap_eV": 0.55, "band_gap_with_spin_orbit_eV": 0.42, "magnetic_order": "antiferromagnetic"}, "notes_on_the_results": {"notes": ["With 2% less and more volume (steps of 0.02 in ln V), and the shape and atoms relaxed, in the same magnetic order, the pressure changes by +0.64 and −0.57 GPa, which is a bulk modulus of 30.3 GPa. Each 1% of volume changes a by 0.32%, b by 0.26% and c by 0.44%, and the angles too. Since layers, chains and molecules are too easily squeezed without dispersion forces, that modulus can't be trusted, and nor can a slope per GPa, so neither counts as a result.", "The r²SCAN gap changes by +50 meV when squeezed and by −51 meV when stretched, so dE/d ln V is −2.53 eV and dE/dP is 83.2 meV per GPa.", "The least direct gap changes by +7 meV when squeezed and by −9 meV when stretched, so its dE/d ln V is −0.40 eV and its dE/dP is 13.3 meV per GPa.", "The integral of the spin density's size, which is 0.14 μB per atom, changes by −0.02% when squeezed and by 0.00% when stretched, so d ln m/d ln V is 0.00.", "A slope of under 1 eV in the volume is within the method's error, so even its sign is unsure.", "The remaining notes are on the crystal's structure and ground state.", "Another structure of this formula, one built by analogy with a form of AgPdF₆, in space group P-1, lies 6 meV per atom below the crystal.", "Without a U, the gap in r²SCAN of a compound with moments on an open d shell can be several times too narrow."]}, "run_times": {"this_property": ["r²SCAN relaxation in a fixed cell, 9 runs (16 atoms, 180 k-points, spin-polarised): from 22 s (2 steps) to 74 s (5 steps) on 16 vCPUs, summing to 5.9 min.", "r²SCAN single point with band energies, 3 runs (16 atoms, 180 k-points, spin-polarised): from 24 s (bands at 96 k-points) to 29 s (bands at 102 k-points) on 16 vCPUs (AMD EPYC), summing to 78 s.", "Together these used 1.9 vCPU-hours."]}}